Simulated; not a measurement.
{"formula": "NbC", "space_group": "Fm-3m", "property": "the elastic constants, and the bulk, shear and Young's moduli", "method": {"name": "small strains, starting from the crystal as relaxed in r²SCAN", "program": "our DFT code", "run_in": "r²SCAN", "as_run": ["Our DFT code strained the relaxed crystal, in r²SCAN."], "in_general": "The cell is strained slightly along each independent direction, its atoms are relaxed, and the elastic constants are read from the stresses, in the ground state's own method and magnetic order. The moduli are Hill's means for a dense polycrystal at 0 K. They say how a perfect crystal gives at first, and nothing of when it yields or breaks. Our DFT code, VASP or ABINIT gives the forces and stresses, and our own scripts fit the constants to them. Outside our DFT code they also relax the atoms, and they correct VASP's stress for its cutoff."}, "notes": ["Our DFT code strained the relaxed crystal, in r²SCAN."], "values": {"bulk_modulus_in_GPa": 313, "shear_modulus_in_GPa": 215, "Young's_modulus_in_GPa": 524}, "structure": {"cell": {"a": 4.482}, "sites": [["Nb", "4a", 0, 0, 0], ["C", "4b", 0.5, 0.5, 0.5]], "relaxed_in": "r²SCAN", "starting_structure": "a measured one from the Crystallography Open Database"}, "notes_on_the_results": {"notes": ["Elastic constants in GPa (atoms relaxed under strains of about 2%): C₁₁ = 679, C₁₂ = 130, C₄₄ = 182.", "A polycrystal, by Hill's mean: bulk modulus 313 GPa, shear modulus 215 GPa, Young's modulus 524 GPa, Poisson's ratio 0.22."]}, "run_times": {"this_calculation": ["Our DFT code, r²SCAN relaxation in a fixed cell for the elastic constants, 2 runs (2 atoms, 26×26×26 k-mesh, 1 step): 22 to 37 s each on 4 vCPUs (Intel Xeon 6975P-C)."]}}